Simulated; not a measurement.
{"formula": "Mn6CoIr", "space_group": "Amm2", "property": "orbital make-up of the electronic states", "method": {"name": "r²SCAN, with Löwdin's projections of the states", "program": "our DFT code", "known_error": "In our tests on 61 crystals, our DFT code and VASP agreed within 0.05 eV on a centre and 1 point on a share nine times in ten, but another choice of orbitals often changes a share by 10 to 60% of itself, and typically moves a centre by 0.1 eV, or by 0.3 for an early metal's d and 0.7 for a metal's p."}, "notes": ["Our DFT code projects the states on free atoms' orbitals, made orthogonal by Löwdin's method, and our own script averages over energy, so counts and shares are approximate.", "A shell's centre is the mean energy of the middle 80% of its filled states, over all its element's atoms, and its marks are the means around their 10% and 90% points. Its count includes its share of the bonds, so a formally empty shell has one too.", "Energies are from the Fermi level, and states are counted down to −12 eV. A shell may have gaps between its marks, so its centre is a mean and needn't be a level. Weight in a distant band can pull a mark far out, and the centre too.", "Densities of states are of both spins, and are converged to about 5%, except beside narrow peaks and in dips. Those at the Fermi level are averaged over about 0.1 eV, so beside a steep edge they take in its tail.", "The rest of the states lies in shells that aren't named, such as most elements' outer s, or in no orbital, as between the atoms. Most metals' empty p shells aren't projected on, so their neighbours' counts and shares take in part of that weight.", "These states are calculated without spin–orbit coupling, which would split Ir 5d.", "The remaining notes are on the crystal's structure and ground state.", "r²SCAN puts the magnetic metals Cr, Fe and Co too low in energy beside many of their compounds, so one that has been made can seem unstable, most of all where that element is among its competing phases.", "r²SCAN can give a metal moments that are too large, or that the real one lacks, and can choose the wrong order.", "r²SCAN's large moments on Mn made several metals' volumes over 5% too large in our tests."], "caution": "The crystal's structure or ground state is in some doubt; see the notes after the results.", "structure": {"cell": {"a": 4.354, "b": 5.634, "c": 8.869}, "sites": [["Mn", "2a", 0, 0, 0], ["Mn", "2b", 0.5, 0, 0.3161], ["Mn", "4d", 0, 0.2411, 0.2645], ["Mn", "4e", 0.5, 0.2493, 0.5538], ["Co", "2a", 0, 0, 0.5257], ["Ir", "2b", 0.5, 0, 0.7992]], "relaxed_in": "r²SCAN", "starting_structure": "a calculated one from the Open Quantum Materials Database"}, "values": {"filled_shells": {"Mn 3d": {"electrons_per_atom": 5.6, "centre_eV": -3.2, "lower_mark_eV": -4.8, "upper_mark_eV": -1.2}, "Co 3d": {"electrons_per_atom": 7.9, "centre_eV": -2.08, "lower_mark_eV": -4.0, "upper_mark_eV": -1.0}, "Ir 5d": {"electrons_per_atom": 8.2, "centre_eV": -3.29, "lower_mark_eV": -5.2, "upper_mark_eV": -1.2}}, "states_at_the_fermi_level_per_eV_per_atom": 0.45, "mean_states_per_eV_per_atom_in_ranges_from_the_fermi_level": {"−1.5 to 0 eV": 0.9, "−0.3 to 0 eV": 0.46, "0 to 0.3 eV": 0.42, "0 to 1.5 eV": 0.87}, "shares_at_the_fermi_level_percent": {"Mn 3d": 54, "Co 3d": 7, "Ir 5d": 7, "the rest": 32}, "states_at_the_fermi_level_per_eV_per_atom_of_its_element": {"Mn 3d": 0.32, "Co 3d": 0.27, "Ir 5d": 0.23}}, "ground_state": {"method": "r²SCAN", "program": "our DFT code", "energy_above_hull_meV_per_atom": 46, "magnetic_order": "ferrimagnetic", "kind_of_order_is_decided_in_this_method": false}, "notes_on_the_results": {"notes": ["Within 1.5 eV of the Fermi level the density of states, per eV and atom and averaged over about 0.1 eV, is highest (1.64) at −1.40 eV. Within 1.5 eV of the Fermi level it is lowest (0.42) at +0.15 eV.", "The remaining notes are on the crystal's structure and ground state.", "The crystal's relaxation began in space group P-6m2 with 8 atoms in the primitive cell, and didn't keep that symmetry.", "The magnetic order is undecided, since the runs disagree on how the lowest states rank.", "A non-collinear magnetic order, of which none was calculated, is likely to be lower."]}, "run_times": {"this_property": ["Our DFT code, r²SCAN single point with density of states (8 atoms, 8×8×8 k-mesh, 2,940-point k-mesh for the density of states, spin-polarised): 5.1 min on 16 vCPUs (Intel Xeon)."]}}